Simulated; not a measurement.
{"formula": "BaYCoMnO5", "space_group": "P4mm", "property": "a calculation that gave no result", "of": {"calculation": "magnetocrystalline anisotropy", "settings": {"functional": "r2SCAN", "self-consistent": false}}, "method": {"name": "magnetocrystalline anisotropy, for the crystal as relaxed in r²SCAN+U (U = 2.3 eV on Co and 1.7 eV on Mn)", "program": "dft"}, "notes": ["The remaining notes are on the crystal's structure and ground state.", "r²SCAN+U can choose the wrong magnetic order, or give one to a crystal that really has none.", "With a U, an order of the d orbitals can distort a crystal far more than it really does."], "caution": "The crystal's structure or ground state is in some doubt; see the notes after the results.", "structure": {"cell": {"a": 3.899, "c": 7.587}, "sites": [["Ba", "1a", 0, 0, 0], ["Y", "1a", 0, 0, 0.4823], ["Co", "1b", 0.5, 0.5, 0.2537], ["Mn", "1b", 0.5, 0.5, 0.7241], ["O", "1b", 0.5, 0.5, 0.9886], ["O", "2c", 0.5, 0, 0.3067], ["O", "2c", 0.5, 0, 0.6778]], "relaxed_in": "r²SCAN+U (U = 2.3 eV on Co and 1.7 eV on Mn)", "starting_structure": "a calculated one from the Materials Project"}, "ground_state": {"method": "r²SCAN+U", "program": "dft", "energy_above_hull_meV_per_atom": 39, "magnetic_order": "ferrimagnetic", "kind_of_order_is_decided_in_this_method": false}, "notes_on_the_results": {"notes": ["The anisotropy is not settled, since the spins' response to spin–orbit coupling comes out unstable. An unstable response may be the method's fault, or the calculated collinear order may be no minimum.", "The remaining notes are on the crystal's structure and ground state.", "The crystal's relaxation began in space group Cmm2 with 18 atoms in the primitive cell, and ended within 0.03 Å of the higher symmetry of space group P4mm.", "Another structure of this formula, one from the Materials Project in space group P4/nmm, lies 30 meV per atom below the crystal.", "The crystal comes out as a metal with its U, which suits insulators: a U favours moments, and an order of charges or orbitals that would open a gap can be missed."]}, "run_times": {"this_calculation": ["r²SCAN single point with force-theorem magnetic anisotropy, stopped by an error, 3 runs (18 atoms, 180 k-points, spin-polarised): 2.2 to 5.3 min each on 16 vCPUs (AMD EPYC), summing to 10 min."]}}